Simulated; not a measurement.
{"material": "amorphous Si₅₇Al₂₃B₁₂Ba₈ oxynitride with 48% N", "family": "silicate glasses and oxynitrides", "design": {"base": "Si", "second": "Al", "second_percent": 23, "third": "B", "third_percent": 12, "fourth": "Ba", "fourth_percent": 8, "nitrogen": 48}, "nominal_atomic_percent": {"Al": 9.55, "B": 4.98, "Ba": 3.32, "N": 28.06, "O": 30.4, "Si": 23.68}, "method": "One cell of this glass, which learned potentials quenched from the melt and DFT then relaxed. One cell's values scatter about the glass's. Springs kept the hot anions from pairing. So fast a quench leaves more disorder than a real glass has, and the composition may really crystallise or unmix. VASP then calculated the cells in r²SCAN+rVV10 at one k-point, without spin. A learned potential proposes how the ions follow a strain or a field, and directions in which it slides are pinned. That can leave one cell's modulus a fifth too high. The moduli are Voigt's averages, an upper bound. Neighbours are counted within 1.32 times the cation's usual distance to its three nearest anions, and their means are over the cations. The mean bond length averages each kind of bond's median. The formation energy is from the elements' crystals and molecules, with no correction. The electrons' responses are plain r²SCAN's. The spectrum is of independent electrons on a finer mesh, with the empty bands raised by HSE06's shift. Tauc's line is fitted where α is 30,000 to 200,000 per cm, and no gap is given where it ends well below the cells' lowest transitions. The index is at 633 nm, from ε∞ in a finite field, with that spectrum's dispersion.", "check_against_measurements": {"summary": "Against measurements on dense films and bulk glasses of oxides and oxynitrides, this method's mean error, and its root-mean-square error in a change, were: density 1% low and 5% (45 cases); Young's modulus 18% low and 21% (29 cases); index 1% high and 3% (34 cases); dielectric constant κ 3% low and 37% (76 cases); Tauc gap 13% low and 23% (31 cases, and 1 with no value). Over amorphous materials of all sorts, they were 1% high and 2% for 50 bond lengths, and 1% high and 13% for 53 coordination numbers. No formation energy or thermal conductivity was compared.", "properties": {"density": {"bar": "met", "least_change_taken_as_resolved": "12%"}, "Young's modulus": {"bar": "missed, with an error in a change of 21% (23% among films), against a bar of 11% and 64% for predicting no change", "least_change_taken_as_resolved": "26%"}, "refractive index": {"bar": "missed, with an error in a change of 4.1% among films, against a bar of 3.5% and 19% for predicting no change", "least_change_taken_as_resolved": "7%"}, "dielectric constant κ": {"bar": "missed, with an error in a change of 37% (45% among films), against a bar of 15% and 90% for predicting no change", "least_change_taken_as_resolved": "45%"}, "Tauc gap": {"bar": "missed, with an error in a change of 23%, against a bar of 9% and 39% for predicting no change", "least_change_taken_as_resolved": "26%"}, "mean bond length": {"bar": "missed, with an error in a change of 2.7% among films, against a bar of 2% and 22% for predicting no change", "least_change_taken_as_resolved": "4%"}, "mean coordination number": {"bar": "missed, with an error in a change of 13% (15% among films), against a bar of 10% and 69% for predicting no change", "least_change_taken_as_resolved": "17%"}}}, "caution": "Some of these results are doubtful; see the notes after them.", "atoms_in_the_cell": {"Al": 10, "B": 5, "Ba": 4, "N": 29, "O": 31, "Si": 24}, "density_g_per_cm3": 3.082, "youngs_modulus_gpa": 121.551, "mean_coordination": 4.279, "mean_bond_length_angstrom": 1.909, "formation_energy_ev_per_atom": -2.027, "static_dielectric_constant": 8.014, "refractive_index": 1.776, "tauc_gap_ev": 4.659, "bulk_modulus_gpa": 87.079, "shear_modulus_gpa": 47.955, "electronic_dielectric_constant": 3.082, "hse06_gap_between_levels_at_gamma_ev": 4.667, "failures": [], "structure_from_the_learned_potential": {"cubic_cell_side_angstrom": 11.025, "positions_angstrom": {"Al": [[10.078, 2.815, 2.477], [1.352, 0.405, 9.328], [4.547, 6.728, 10.514], [8.239, 1.443, 5.073], [6.031, 10.405, 3.638], [9.84, 7.675, 1.287], [1.291, 7.782, 9.824], [10.403, 1.128, 7.108], [3.028, 0.524, 3.98], [5.884, 2.439, 2.915]], "B": [[3.759, 9.13, 5.081], [4.613, 0.52, 6.978], [7.357, 0.632, 1.657], [5.757, 1.472, 5.048], [2.643, 4.737, 7.214]], "Ba": [[7.607, 7.427, 8.183], [7.112, 0.499, 8.585], [3.071, 4.052, 4.153], [7.994, 5.745, 4.343]], "N": [[10.124, 6.16, 2.219], [3.968, 10.4, 7.831], [1.49, 1.611, 3.787], [2.284, 3.628, 8.161], [6.928, 1.971, 1.488], [0.009, 8.526, 0.15], [1.743, 5.858, 6.993], [3.444, 1.465, 6.761], [5.772, 0.745, 6.286], [0.036, 1.852, 8.949], [1.143, 10.866, 7.543], [6.923, 4.105, 10.574], [8.328, 9.502, 10.489], [2.107, 9.638, 10.06], [3.827, 4.407, 6.504], [0.376, 2.475, 6.324], [9.207, 8.198, 4.997], [3.536, 7.774, 5.658], [2.856, 10.251, 5.237], [0.063, 3.966, 3.68], [0.746, 8.288, 6.346], [5.035, 9.053, 4.378], [10.927, 10.955, 10.561], [1.604, 10.601, 1.901], [0.105, 2.037, 1.173], [6.783, 2.388, 4.547], [6.56, 10.438, 1.864], [4.856, 1.053, 3.828], [8.961, 3.815, 1.429]], "O": [[10.078, 10.447, 6.206], [9.761, 1.899, 4.075], [7.757, 9.552, 7.007], [2.513, 1.435, 10.125], [8.562, 8.526, 1.996], [4.544, 8.344, 9.763], [0.088, 6.886, 8.918], [6.877, 5.783, 1.822], [2.312, 6.613, 10.706], [8.837, 2.031, 10.474], [10.73, 4.397, 8.191], [2.524, 8.067, 8.235], [4.68, 2.749, 10.925], [10.072, 6.232, 6.522], [8.688, 0.245, 1.456], [6.394, 6.826, 10.463], [5.125, 4.017, 2.607], [2.86, 1.956, 1.658], [10.237, 9.289, 8.532], [5.123, 6.294, 3.767], [0.187, 5.017, 0.074], [0.527, 6.635, 4.36], [1.709, 5.572, 2.17], [4.376, 6.24, 1.194], [8.728, 1.504, 6.765], [4.582, 5.203, 9.62], [8.815, 6.148, 0.037], [2.49, 3.984, 0.151], [7.852, 10.69, 4.593], [5.139, 2.91, 8.464], [6.34, 6.963, 5.917]], "Si": [[1.12, 9.95, 0.468], [5.303, 5.607, 2.301], [0.266, 2.504, 4.651], [5.313, 3.811, 9.856], [0.098, 9.587, 7.176], [3.472, 9.252, 9.013], [0.361, 5.562, 3.158], [2.247, 7.463, 6.693], [8.596, 9.612, 5.646], [1.386, 1.243, 2.048], [1.746, 5.325, 0.52], [0.686, 3.122, 7.939], [9.946, 9.576, 10.139], [7.203, 5.708, 0.196], [3.106, 2.492, 0.139], [0.153, 5.857, 7.702], [3.769, 3.0, 7.475], [7.983, 9.755, 1.137], [7.857, 2.939, 0.466], [2.643, 10.981, 6.764], [9.832, 5.141, 0.898], [10.438, 1.605, 10.645], [5.13, 7.427, 5.001], [10.59, 7.425, 5.442]]}}, "structure_relaxed_by_dft": {"cubic_cell_side_angstrom": 10.969, "positions_angstrom": {"Al": [[10.069, 2.785, 2.459], [1.319, 0.368, 9.314], [4.509, 6.683, 10.434], [8.267, 1.47, 5.056], [5.969, 10.399, 3.62], [9.691, 7.605, 1.236], [1.274, 7.734, 9.757], [10.363, 1.122, 7.093], [3.171, 0.878, 4.469], [5.893, 2.48, 2.96]], "B": [[3.743, 9.088, 5.024], [4.611, 0.54, 6.935], [7.288, 0.628, 1.639], [5.841, 1.578, 5.112], [2.643, 4.713, 7.164]], "Ba": [[7.609, 7.384, 8.113], [7.123, 0.511, 8.586], [3.039, 4.36, 4.101], [7.91, 5.462, 4.428]], "N": [[10.026, 6.113, 2.18], [3.94, 10.443, 7.87], [1.584, 1.657, 3.821], [2.289, 3.593, 8.11], [6.883, 1.975, 1.512], [10.921, 8.424, 0.115], [1.732, 5.816, 6.919], [3.389, 1.441, 6.526], [5.797, 0.869, 6.356], [0.036, 1.842, 8.931], [1.094, 10.794, 7.525], [6.895, 4.062, 10.482], [8.223, 9.386, 10.431], [2.05, 9.564, 10.007], [3.834, 4.376, 6.448], [0.389, 2.471, 6.318], [9.109, 8.161, 4.964], [3.509, 7.702, 5.566], [2.872, 10.204, 5.242], [0.06, 3.97, 3.671], [0.726, 8.246, 6.284], [5.063, 9.032, 4.403], [10.81, 10.864, 10.488], [1.465, 10.446, 1.911], [0.158, 1.98, 1.201], [6.853, 2.512, 4.587], [6.473, 10.396, 1.851], [4.949, 1.122, 3.921], [8.936, 3.772, 1.41]], "O": [[9.998, 10.408, 6.138], [9.772, 1.874, 4.056], [7.649, 9.535, 6.944], [2.516, 1.395, 10.039], [8.437, 8.445, 2.0], [4.522, 8.32, 9.741], [0.078, 6.879, 8.818], [6.887, 5.752, 1.777], [2.325, 6.549, 10.588], [8.791, 1.998, 10.428], [10.669, 4.38, 8.161], [2.536, 8.055, 8.147], [4.675, 2.706, 10.859], [10.01, 6.169, 6.43], [8.616, 0.21, 1.419], [6.352, 6.78, 10.364], [5.118, 4.029, 2.621], [2.916, 1.804, 1.64], [10.094, 9.241, 8.449], [5.152, 6.301, 3.724], [0.197, 4.972, 0.03], [0.522, 6.628, 4.298], [1.669, 5.604, 2.115], [4.356, 6.206, 1.172], [8.703, 1.522, 6.756], [4.543, 5.155, 9.535], [8.782, 6.108, 10.946], [2.498, 3.915, 0.215], [7.779, 10.694, 4.551], [5.091, 2.842, 8.396], [6.321, 6.879, 5.916]], "Si": [[1.023, 9.844, 0.476], [5.325, 5.608, 2.264], [0.319, 2.517, 4.646], [5.279, 3.765, 9.782], [0.046, 9.526, 7.115], [3.445, 9.224, 9.005], [0.32, 5.555, 3.109], [2.232, 7.426, 6.626], [8.504, 9.584, 5.591], [1.452, 1.13, 2.105], [1.75, 5.279, 0.486], [0.681, 3.102, 7.932], [9.837, 9.483, 10.072], [7.171, 5.667, 0.143], [3.108, 2.413, 0.155], [0.14, 5.825, 7.624], [3.752, 2.967, 7.387], [7.877, 9.672, 1.13], [7.817, 2.91, 0.467], [2.608, 10.865, 6.777], [9.788, 5.093, 0.854], [10.395, 1.578, 10.634], [5.143, 7.411, 4.985], [10.505, 7.402, 5.368]]}}, "notes_on_the_results": {"known_limit": "Over the 6 cells of amorphous Si₅₇Al₂₃B₁₂Ba₈ oxynitride with 48% N, 6 of the 30 B atoms have only two neighbours. The learned potential's fast quench often leaves such atoms, so boron's coordination here, and the properties that depend on it, needn't be a real glass's."}, "run_times": ["melt and quench on the learned potential PET-MAD-S 1.6, 6 runs (99 to 104 atoms): 3,962 to 8,612 s each on 4 vCPUs (AMD EPYC, Intel Xeon).", "r²SCAN+rVV10 relaxation in VASP, 6 runs (99 to 104 atoms): 220 to 1,018 s each on 16 vCPUs (AMD EPYC, Intel Xeon).", "r²SCAN response to a field in VASP, 4 runs (99 to 104 atoms): 617 to 1,167 s each on 16 vCPUs (AMD EPYC, Intel Xeon).", "r²SCAN+rVV10 force constants in VASP, 4 runs (99 to 104 atoms): 449 to 673 s each on 16 vCPUs (AMD EPYC, Intel Xeon).", "r²SCAN+rVV10 elastic constants in VASP, 6 runs (99 to 104 atoms): 813 to 1,062 s each on 16 vCPUs (AMD EPYC).", "HSE06 levels in VASP, 4 runs (99 to 104 atoms): 146 to 192 s each on 16 vCPUs (AMD EPYC, Intel Xeon).", "r²SCAN optical spectrum in VASP, 4 runs (99 to 104 atoms): 390 to 629 s each on 16 vCPUs (AMD EPYC, Intel Xeon)."]}